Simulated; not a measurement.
{"formula": "BeCdSi2As4", "space_group": "I-4", "property": "relaxed structure and formation energy", "method": {"name": "r²SCAN", "program": "dft", "known_error": "On compounds other than oxides and halides in our tests, it missed measured formation enthalpies by 0.06 eV per atom and volumes by 1.6% on average. Its competing phases and elements may have used any of our builds. Put on one zero, their energies agreed within 0.13 meV per atom in nine of ten, but about one magnetic run in fifty ended in another state."}, "notes": ["A learned potential took the relaxation's first steps, and DFT finished it. No distortion of lower symmetry was looked for, except any that an order of spins or orbitals brings, so the crystal may be unstable against one.", "The hull is built from a list of measured and predicted phases of these elements, in the same method. Most of those were relaxed by a learned potential and then loosely by DFT, which in a few left the potential's cell as it was.", "A label such as Si1 counts that element's sites, in the structure's order.", "The formation energy is relative to hcp Be, hcp Cd, diamond Si and black As (not its usual form).", "Our list of phases has no other structure of this formula, so none was compared.", "The gap in r²SCAN is typically 20 to 30% too narrow, by our tests."], "structure": {"cell": {"a": 5.594, "c": 10.926}, "sites": [["Be", "2a", 0, 0, 0], ["Cd", "2c", 0, 0.5, 0.25], ["Si", "2b", 0, 0, 0.5], ["Si", "2d", 0, 0.5, 0.75], ["As", "8g", 0.2263, 0.262, 0.8851]], "relaxed_in": "r²SCAN", "before_relaxation": {"source": "a calculated one from the Open Quantum Materials Database", "space_group": "I-4", "cell": {"a": 5.637, "c": 11.012}, "sites": [["Be", "2a", 0, 0, 0], ["Cd", "2c", 0, 0.5, 0.25], ["Si", "2b", 0, 0, 0.5], ["Si", "2d", 0, 0.5, 0.75], ["As", "8g", 0.225, 0.2599, 0.8857]]}}, "values": {"formation_energy_eV_per_atom": -0.207, "energy_above_hull_meV_per_atom": 44, "cohesive_energy_eV_per_atom": 3.42, "band_gap_eV": 1.44, "gap_is_direct": false, "least_direct_gap_eV": 1.54, "density_g_per_cm3": 4.64, "volume_Å3_per_atom": 21.37, "magnetic_order": "none", "dimensions_of_bonding": 3, "is_polar": false, "nearest_neighbours_Å": {"Be–As": 2.31, "Si–As": 2.36, "Cd–As": 2.58}, "neighbours": {"Be": "4 As at 2.31 Å [BeAs₄ tetrahedron, angles 107 to 114°]", "Cd": "4 As at 2.58 Å [CdAs₄ tetrahedron]", "Si1": "4 As at 2.39 Å [SiAs₄ tetrahedron, angles 106 to 117°]", "Si2": "4 As at 2.36 Å [SiAs₄ tetrahedron, angles 102 to 113°]", "As": "1 Be at 2.31 Å, 2 Si at 2.36 and 2.39 Å and 1 Cd at 2.58 Å"}, "shortest_distances_of_other_pairs_Å": {"Be–Cd": 3.91, "Be–Si": 3.91, "Cd–Si": 3.91, "Si–Si": 3.91}, "lowest_mixture_of_other_formulas": [{"formula": "BeSiAs2", "space_group": "I-42d", "share_of_atoms": 0.5, "formation_energy_eV_per_atom": -0.296, "structure_is_from": "the Materials Project"}, {"formula": "CdSiAs2", "space_group": "I-42d", "share_of_atoms": 0.5, "formation_energy_eV_per_atom": -0.204, "structure_is_from": "the Materials Project"}], "energy_above_that_mixture_meV_per_atom": 44}, "notes_on_the_results": {"notes": ["Through its 4 As, Be shares corners with 4 Cd and 8 Si. Through its 4 As, Cd shares corners with 4 Be and 8 Si. Through its 4 As, each Si shares corners with 4 Be, 4 Cd and 4 Si (Si–As–Si 111°).", "No moments survive from a start with parallel spins.", "The band gap is indirect, from Γ to the zone-boundary point k = (0.5, 0.5, 0). The least direct gap lies at a point near k = (0, 0, 0.04). Here k is in the reciprocal axes of the conventional cell."]}, "run_times": {"relaxation_and_ground_state": ["The learned potential PET-MAD, first guess at the structure, which DFT may not use (8 atoms): 6 s on 4 vCPUs (AMD EPYC).", "r²SCAN single point, 2 runs (8 atoms): 11 s (245 k-points) and 13 s (4×4×4 k-mesh, spin-polarised) on 4 vCPUs (AMD EPYC).", "r²SCAN relaxation (8 atoms, 4×4×4 k-mesh, 4 steps): 11 s on 4 vCPUs (AMD EPYC).", "r²SCAN single point with band energies, 3 runs (8 atoms, 4×4×4 k-mesh): from 7 s (bands at 10 k-points) to 13 s (bands at 50 k-points) on 4 vCPUs (AMD EPYC), summing to 30 s.", "Together these used 4.7 vCPU-minutes."]}}